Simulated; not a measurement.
{"formula": "Cu2InGaTe2Se2", "space_group": "C2", "property": "surface energy and band edges", "of": {"face": "(1 1 -1)", "terminations": ["Se, with In at 0.74 Å beneath it as cut", "Cu, with Te at 0.69 Å beneath it as cut"]}, "method": {"name": "r²SCAN+rVV10 on a slab, with HSE06 for the band edges that are marked so", "program": "dft", "known_error": "In our tests on ten faces, ionisation energies were on average 0.4 eV off in HSE06 and 0.8 in r²SCAN, and up to 1.1 and 1.7 too low (MgO), and seven faces' affinities 0.3 and 0.4 eV off on average, and up to 0.9 and 1.2; the surface energy is untested."}, "notes": ["The cut breaks 5.2 Cu–Se (2.41 to 2.45 Å), 2.6 Cu–Te (2.55 Å) and 2.6 In–Te (2.77 Å) bonds per nm², for the two new faces together.", "The slab's two sides differ, so its energy and stress are their means, and any pair of numbers is in the order of the terminations.", "The slab is bare and stoichiometric. A learned potential (PET-OMat) chose its cut and starting positions, from which r²SCAN+rVV10 relaxed it, with its middle held. A reconstruction may have been missed.", "The remaining notes are on the crystal's structure and ground state.", "r²SCAN+rVV10 puts Cu's and Ag's filled d levels too high, so such a compound's gap is typically 0.6 to 1.1 eV too narrow, and can close.", "With spin–orbit coupling a gap in r²SCAN+rVV10 is usually too narrow, so it needn't be nearer the real one than the gap without."], "caution": "Some of these results are doubtful; see the notes after them.", "structure": {"cell": {"a": 8.336, "b": 11.744, "c": 5.893, "beta": 134.89}, "sites": [["Cu", "2a", 0, 0, 0], ["Cu", "2b", 0, 0.2748, 0.5], ["In", "2a", 0, 0.5055, 0], ["Ga", "2b", 0, 0.769, 0.5], ["Te", "4c", 0.2236, 0.1433, 0.9858], ["Se", "4c", 0.2354, 0.8826, 0.4725]], "relaxed_in": "r²SCAN+rVV10", "starting_structure": "a calculated one from the Materials Project", "slab": {"atoms": 32, "thickness_A": 21.1, "surface_cell": {"a": 5.91, "b": 7.2, "gamma": 114.2}}}, "values": {"mean_surface_energy_J_per_m2": 0.52, "ionisation_energy_eV": [5.09, 4.82], "electron_affinity_eV": [4.73, 4.47], "ionisation_energy_hse06_eV": [5.47, 5.22], "electron_affinity_hse06_eV": [4.49, 4.25], "mean_tensile_surface_stress_averaged_over_directions_N_per_m": 0.2, "outer_atoms_move_out_from_slab_middle_A": [{"Se": -0.16}, {"Cu": -1.01}]}, "ground_state": {"method": "r²SCAN+rVV10", "program": "dft", "energy_above_hull_meV_per_atom": 34, "magnetic_order": "none"}, "notes_on_the_results": {"notes": ["Relaxing moves Cu atoms by up to 1.2 Å, so the values are of a face that has rearranged, and may no longer end as it was cut.", "The values leave out spin–orbit coupling, which takes the crystal's gap from 0.35 to 0.24 eV, and can move both band edges.", "Another cut of this face gives 0.49 J/m², as the mean of its two sides."]}, "run_times": {"this_property": ["The learned potential PET-OMat, first guess at the structure, which DFT may not use (8 atoms): 9 s on 4 vCPUs (AMD EPYC).", "The learned potential PET-OMat, screening and relaxations of candidate slabs, 3 runs (at most 128 atoms): from 56 s (1 face) to 7.4 min (14 faces) on 16 vCPUs (AMD EPYC), summing to 9.6 min.", "r²SCAN+rVV10 single point, 12 runs: from 19 s (8 atoms, 140 k-points) to 14 min (40 atoms, 16 k-points, cell with vacuum) on 4 vCPUs, summing to 34 min.", "r²SCAN+rVV10 single point, 2 runs (24 atoms, 20 k-points, cell with vacuum): 32 to 34 s each on 16 vCPUs (AMD EPYC).", "r²SCAN+rVV10 relaxation in a fixed cell, 4 runs (16 k-points, cell with vacuum): from 32 s (24 atoms, 5 steps) to 72 s (40 atoms, 6 steps) on 16 vCPUs (AMD EPYC), summing to 3.0 min.", "r²SCAN+rVV10 relaxation in a fixed cell, 2 runs (24 atoms, 16 k-points, cell with vacuum, 6 steps): 5 s each on one H100 GPU.", "r²SCAN+rVV10 single point with band energies (40 atoms, 16 k-points, bands at 20 k-points, cell with vacuum): 2.0 min on 16 vCPUs (AMD EPYC).", "r²SCAN+rVV10 single point with band energies (8 atoms, 112 k-points, bands at 1 k-point): 21 s on 4 vCPUs (AMD EPYC).", "HSE06 single point with band energies (8 atoms, 75 k-points, bands at 2 k-points): 37 s on 16 vCPUs (AMD EPYC).", "HSE06 single point (8 atoms, 75 k-points): 62 s on 16 vCPUs (AMD EPYC).", "r²SCAN+rVV10 single point with band energies (8 atoms, 75 k-points, bands at 1 k-point): 11 s on 4 vCPUs (AMD EPYC).", "r²SCAN+rVV10 single point with band energies, 4 runs (32 atoms, 20 k-points, bands at 29 k-points, cell with vacuum): 73 to 93 s each on 16 vCPUs (AMD EPYC), summing to 5.3 min.", "r²SCAN+rVV10 single point, 9 runs (cell with vacuum): from 12 s (24 atoms, 9 k-points) to 41 s (32 atoms, 20 k-points) on 16 vCPUs (AMD EPYC), summing to 3.5 min.", "HSE06 single point, 5 runs (24 atoms, 9 k-points, cell with vacuum): 65 s to 1.8 min each on 16 vCPUs (AMD EPYC), summing to 6.9 min.", "r²SCAN+rVV10 relaxation in a fixed cell, 4 runs (32 atoms, 16 k-points, cell with vacuum): from 48 s (5 steps) to 71 s (7 steps) on 16 vCPUs (AMD EPYC), summing to 4.1 min.", "Together these used 12 vCPU-hours and 11 s of an H100.", "These runs were for 5 cuts of its faces together."]}}